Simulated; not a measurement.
{"property": "binding of a point defect to a dislocation", "host": "ZnSe", "host_structure": "zinc-blende", "dislocation": "perfect screw dislocation", "burgers_vector": "1/2⟨110⟩, 4.01 Å long", "line": "⟨110⟩", "form": "another bonding, which relaxed from the start 'glide set, reconstructed with a double period'", "defect": "Cd in place of Zn", "series": ["Substitutes for Zn, and its vacancy, at the perfect screw dislocation (glide set) in ZnSe, by defect", "Cd in place of Zn at the dislocations of ZnSe, by dislocation"], "definition": "The defect's energy in the perfect crystal less that at its best place found at the core, each over the same cell without it, so that a positive value means attraction. The defect is defined by the atoms added and removed, and may take any shape. The main value has the Fermi level at the middle of each method's own gap, and on each side the charge that HSE06 makes stable there, among those found. The cores' own bands keep their filling.", "cell": "A periodic cell of 576 atoms, 16.0 Å long along the line, has two straight dislocations of opposite sign. Each lies 20 Å from the nearest other, and the cell was strained to cancel its mean stress, except along the line. They were begun undissociated, and the cell is too small for widely split partials. One dislocation takes the defect.", "method": "Plane-wave PAW DFT in our DFT code, at 0 K, with no vibrations or spin–orbit coupling. Every run has a cutoff of 330 eV (the middle of its fade, and below the program's default for many elements), with our DFT code's larger frozen core for Se, and Gaussian smearing of 0.01 eV. r²SCAN relaxed the structures, at its own lattice. The values in HSE06 and a dielectric-dependent r²SCAN hybrid (15.6% exact exchange, which is 1/ε∞ in r²SCAN) are single points on those. Each supercell's energy follows our DFT code's search for lower electronic states, magnetic ones included. The reference is a perfect supercell of 576 atoms with the same length along the line. Forces are under 0.02 eV/Å, at the k-point (¼, ¼, ¼). Charged cells have Kumagai and Oba's correction, with r²SCAN's static permittivity (a mean of 9.5), and the two cells are aligned by the potential at the atoms farthest from the cores. A charge counts only where our own test finds its carriers bound to the defect, and not spread through the cell or along a core. A carrier that only a hybrid's own relaxation would trap is missed.", "search": "At the core the learned potential PET-MAD made 56 relaxations, from unlike sites and from random leaps. At each charge of the main search another learned potential relaxed 36 starts. DFT relaxed 21 structures: the lowest of those and some sites picked for their strain or bonding, and at other charges its own lowest and some with a bond opened. The perfect crystal was searched likewise, with 4 in DFT.", "known_errors": "This kind of calculation missed its small check against measurements. In Si, r²SCAN binds neutral O 44% and neutral B 90% more strongly than measured, and neutral Au 53% more weakly, though measurements average over sites. A weaker check of sites, mostly against images of nitride alloys, passed with 9 of 10: in eight cases in GaN, AlN and diamond (four from one experiment) r²SCAN puts the solute on the observed side of the core, as its size alone would, and in GaN it picks the dislocation that gathers more Al, but not the one that gathers more Mg. Binding energies in other hosts, and the charge levels, are unchecked. In 15 repeats, a cell with 1.8 times the atoms changed r²SCAN's binding by 0.025 eV (3%) on average, and by up to 0.08 eV (20%) for a charged dopant in GaAs. In 5, a longer line changed it by 0.016 eV (1%) on average. In 29 random cases, two searches from different seeds, one twice as wide and neither with exchanges of atoms, gave main values within 0.05 eV in 25. For a vacancy and an interstitial in SiC they differed by 0.6 and 0.7 eV (19 and 66%). In 6 cases the energy at some charge differed by over 0.1 eV, so the other charges and the levels are less sure. On 67 bindings in 14 semiconductors, r²SCAN in VASP differed by 0.024 eV (2%) on average, and at most by 0.18 eV (43%), for Cu in InP. That leaves out five in which VASP ended in another spin state, and those in which it gave no value. In 58 tests of r²SCAN, PBEsol and RPBE on small cells, these settings gave forces within 0.5% of those at 600 eV with the default cores.", "doubts": ["Some of these results are doubtful; see the notes after them."], "charge": {"at_the_core": 0, "in_the_perfect_crystal": 0}, "binding_energy_eV": {"r²SCAN": 0.33, "dielectric-dependent r²SCAN hybrid": 0.32}, "second_code": {"about": "r²SCAN single points on the same structures and k-points, in VASP at 520 eV with its own PAW files and from the same starting moments, with the charge 0 on both sides.", "binding_eV": {"VASP": 0.32, "our DFT code": 0.33}}, "by_charge": {"+2": {"r²SCAN at the core": "5 Se at 2.63–3.27 Å, 0.0 μB", "r²SCAN in the perfect crystal": "leaves holes in a band"}, "+1": {"r²SCAN at the core": "5 Se at 2.62–3.20 Å, 1.0 μB", "r²SCAN in the perfect crystal": "not calculated"}, "0": {"r²SCAN at the core": "4 Se at 2.66–2.71 Å, 0.0 μB", "r²SCAN in the perfect crystal": "4 Se at 2.61 Å, 0.0 μB", "binding_eV": {"r²SCAN": 0.33}}, "−2": {"r²SCAN at the core": "leaves electrons in a band", "r²SCAN in the perfect crystal": "leaves electrons in a band"}}, "charge_levels": {"about": "Transitions between the charges that count, in eV above the perfect crystal's valence edge, so with no shallow, hydrogen-like ones. HSE06 has only the charges that r²SCAN makes stable, or nearly so, in or near its gap, at the core or in the crystal. The core's are given only within the window in which the clean core stays neutral, as judged by the clean array's bands and by opening or forming a bond to trap two carriers, with like trials of one. Here it's narrowed by a deeper trap, which separate runs found by relaxing a guest's charged form without the guest.", "r²SCAN": {"crystal's_gap": 1.88, "in_the_perfect_crystal": "none found", "window": [0.12, 1.77], "at_the_core": "none found", "binding_eV_with_the_Fermi_level_at_the_window's_ends": [0.33, 0.33]}, "HSE06": {"crystal's_gap": 2.42, "in_the_perfect_crystal": "none found", "window": [0.4, 2.31], "at_the_core": {"+2/0": 0.44}, "binding_eV_with_the_Fermi_level_at_the_window's_ends": [0.51, 0.44]}}, "by_place": {"about": "r²SCAN's binding at each unlike place that it relaxed, with the charge 0 there and in the perfect crystal.", "columns": ["x from the core's middle (Å)", "y", "the clean site's volume (% over the crystal's)", "nearest atoms", "binding (eV)"], "rows": [[2.7, 0.2, 0.1, "4 Se at 2.66–2.71 Å", 0.33], [2.6, 0.1, 0.1, "4 Se at 2.64–2.72 Å", 0.31], [-0.7, 0.3, 11.8, "4 Se at 2.61–2.72 Å", 0.19], [-0.7, 0.2, 11.8, "4 Se at 2.54–2.80 Å", 0.12], [-2.1, 3.5, -1.8, "4 Se at 2.60–2.65 Å", 0.02], [9.8, -9.7, 0.2, "4 Se at 2.61–2.62 Å", 0.01, "between the dislocations"]]}, "structures_in_r²SCAN": {"about": "Of the main states. Atoms are given in Å from the guest, with z along the line, and at the core y normal to {111}. The crystal's nearest neighbours are 2.45 Å apart. A Löwdin charge depends on its basis, and suits only a comparison of the two places.", "clean_core": {"period_ang": 4.01, "in_8.01_ang_of_line": {"rings_of_3_4_5_or_7_atoms": {}, "atoms_without_their_four_usual_neighbours": {"Se bonded to 3 Zn": 2, "Zn bonded to 3 Se": 2}}, "shortest_and_longest_bonds_ang": {"Zn–Se": [2.31, 2.59]}, "least_and_greatest_bond_angle_deg": [86, 135]}, "at_the_core": {"ang_from_the_core's_middle": 2.7, "clean_site's_Voronoi_volume_percent_over_the_crystal's": 0.1, "clean_site's_neighbours": {"Se": 4}, "electron's_potential_energy_at_the_clean_site_over_the_far_atoms'_eV": 0.13, "nearest_atoms": "4 Se at 2.66–2.71 Å", "ang_off_its_site": 0.35, "host_atoms_that_moved_over_0.3_bonds": 0, "Lowdin_charge_e": 1.25, "moment_added_to_the_cell_muB": 0.0, "atoms": ["Cd 0.00 0.00 0.00", "Se 1.33 -0.91 2.12", "Se 1.31 -0.95 -2.12", "Se -2.31 -0.80 -1.14", "Se -0.09 2.44 1.16", "Zn -3.51 0.09 0.72", "Zn -1.33 3.27 -0.72", "Se -0.09 2.28 -2.91", "Se -2.16 -0.74 2.93", "Zn 3.56 -0.07 -1.76", "Zn 1.31 -3.34 1.75", "Zn 2.22 3.21 0.87", "Zn -2.21 -3.24 -0.82", "Zn 0.02 -0.04 -4.04", "Zn 0.03 -0.02 4.05", "Zn 3.59 -0.06 2.29", "Zn 1.32 -3.38 -2.30", "Se 3.40 2.35 -1.20", "Se -1.01 -4.06 1.25", "Se -3.60 2.49 -0.02"]}, "in_the_perfect_crystal": {"nearest_atoms": "4 Se at 2.61 Å", "ang_off_its_site": 0.0, "host_atoms_that_moved_over_0.3_bonds": 0, "Lowdin_charge_e": 1.27, "moment_added_to_the_cell_muB": 0.0, "relaxation_volume_from_the_cell's_pressure_ang3": 11.0, "atoms": ["Cd 0.00 0.00 0.00", "Se 1.24 -0.87 -2.13", "Se 1.24 -0.87 2.13", "Se -2.46 -0.87 0.00", "Se 0.00 2.61 0.00", "Zn 0.00 0.00 -4.05", "Zn 0.00 0.00 4.05", "Zn -3.51 0.00 -2.03", "Zn -1.17 3.31 -2.03", "Zn 2.34 3.31 0.00", "Zn -3.51 0.00 2.03", "Zn -1.17 3.31 2.03", "Zn -2.34 -3.31 0.00", "Zn 3.51 0.00 -2.02", "Zn 3.51 0.00 2.03", "Zn 1.17 -3.31 -2.02", "Zn 1.17 -3.31 2.03"]}}, "notes_on_the_results": {"doubts": ["Atoms over two bonds from the defect moved by up to 0.7 Å, so the core has shifted or been rebuilt, and the value holds for one defect in each 16 Å of line."]}, "run_times": ["r²SCAN relaxation of the host alone in the dipole's cell, with a search for lower electronic states, in our DFT code (576 atoms): 44 s on one H100.", "a search of a defect's sites and shapes, with the learned potential PET-MAD, 2 runs (576 atoms): 172 to 268 s each on 16 vCPUs (AMD EPYC 9755).", "r²SCAN relaxation of the defect in the dipole's cell, with a search for lower electronic states, in our DFT code, 21 runs (576 atoms): 44 to 91 s each on one H100.", "relaxations with a learned potential, and not DFT, 7 runs (576 atoms): 5 to 14 s each on one shared H100.", "r²SCAN relaxation of the host after the guest has left, in the dipole's cell, with a search for lower electronic states, in our DFT code, 4 runs (576 atoms): 43 to 63 s each on one H100.", "HSE06 single point of the defect in the dipole's cell, with a search for lower electronic states, in our DFT code, 2 runs (576 atoms): 97 to 102 s each on one H100.", "HSE06 single point of the host alone in the dipole's cell, with a search for lower electronic states, in our DFT code (576 atoms): 98 s on one H100.", "r²SCAN relaxation of carriers that the clean core traps, in the dipole's cell, with a search for lower electronic states, in our DFT code, 8 runs (576 atoms): 47 to 140 s each on one H100.", "dielectric-dependent r²SCAN hybrid single point of the defect in the dipole's cell, with a search for lower electronic states, in our DFT code (576 atoms): 136 s on one H100.", "dielectric-dependent r²SCAN hybrid single point of the host alone in the dipole's cell, with a search for lower electronic states, in our DFT code (576 atoms): 144 s on one H100.", "r²SCAN relaxation of the host alone in the perfect supercell, with a search for lower electronic states, in our DFT code (576 atoms): 46 s on one H100.", "r²SCAN relaxation of the defect in the perfect supercell, with a search for lower electronic states, in our DFT code, 4 runs (576 atoms): 43 to 53 s each on one H100.", "HSE06 single point of the defect in the perfect supercell, with a search for lower electronic states, in our DFT code (576 atoms): 107 s on one H100.", "HSE06 single point of the host alone in the perfect supercell, with a search for lower electronic states, in our DFT code (576 atoms): 96 s on one H100.", "dielectric-dependent r²SCAN hybrid single point of the defect in the perfect supercell, with a search for lower electronic states, in our DFT code (576 atoms): 138 s on one H100.", "dielectric-dependent r²SCAN hybrid single point of the host alone in the perfect supercell, with a search for lower electronic states, in our DFT code (576 atoms): 143 s on one H100."]}